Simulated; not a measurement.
{"formula": "C14H13NO7", "space_group": "P2_1", "property": "band gap", "method": {"name": "HSE06, without phonons or spin–orbit coupling, but for the values that name the coupling", "program": "dft", "known_error": ""}, "notes": ["Coordinates of k are in the reciprocal axes of the conventional cell."], "values": {"band_gap_eV": 3.38, "gap_type": "indirect", "valence_top_at": "zone-boundary point k = (0.5, 0, 0)", "conduction_bottom_at": "zone-boundary point k = (0.5, 0.5, 0)", "least_direct_gap_eV": 3.45, "least_direct_gap_at": "Γ", "band_gap_with_spin_orbit_eV": 3.38}, "structure": {"cell": {"a": 9.062, "b": 6.905, "c": 10.658, "beta": 101.83}, "sites": [["C", "2a", -0.0098, 0, 0.0795], ["C", "2a", 0.1151, 0.2798, 0.5867], ["C", "2a", 0.1325, 0.008, 0.7236], ["C", "2a", 0.1833, 0.7402, 0.8882], ["C", "2a", 0.2444, 0.8537, 0.7878], ["C", "2a", 0.265, 0.0324, 0.3485], ["C", "2a", 0.2997, 0.1916, 0.2816], ["C", "2a", 0.36, 0.8729, 0.3604], ["C", "2a", 0.3974, 0.1223, 0.9118], ["C", "2a", 0.3964, 0.9401, 0.8422], ["C", "2a", 0.4319, 0.1951, 0.2317], ["C", "2a", 0.4675, 0.3715, 0.1703], ["C", "2a", 0.4861, 0.8664, 0.3057], ["C", "2a", 0.4781, 0.5279, 0.7585], ["H", "2a", 0.0155, 0.226, 0.5211], ["H", "2a", 0.0717, 0.0866, 0.0418], ["H", "2a", 0.0459, 0.8808, 0.1368], ["H", "2a", 0.0973, 0.4466, 0.9981], ["H", "2a", 0.0813, 0.3753, 0.6574], ["H", "2a", 0.1657, 0.0296, 0.3899], ["H", "2a", 0.1902, 0.3554, 0.5357], ["H", "2a", 0.2254, 0.3162, 0.2695], ["H", "2a", 0.2532, 0.7549, 0.7095], ["H", "2a", 0.3711, 0.4633, 0.1316], ["H", "2a", 0.3813, 0.5206, 0.8033], ["H", "2a", 0.4439, 0.2383, 0.683], ["H", "2a", 0.5106, 0.1816, 0.952], ["O", "2a", 0.0013, 0.0202, 0.7297], ["O", "2a", 0.0767, 0.6168, 0.8337], ["O", "2a", 0.2016, 0.1206, 0.6513], ["O", "2a", 0.2301, 0.7558, 1.0025], ["O", "2a", 0.2372, 0.7265, 0.5038], ["O", "2a", 0.2833, 0.2074, 0.9246], ["O", "2a", 0.397, 0.5552, 0.4256], ["N", "2a", 0.3292, 0.7066, 0.4346]], "relaxed_in": "r²SCAN+rVV10", "starting_structure": "a measured one from the Crystallography Open Database"}, "ground_state": {"method": "r²SCAN+rVV10", "program": "dft", "energy_above_hull_meV_per_atom": 348, "band_gap_eV": 2.51, "magnetic_order": "none"}, "notes_on_the_results": {"notes": ["Spin–orbit coupling doesn't change the gap in r²SCAN on this structure, and so is taken not to change HSE06's.", "The remaining notes are on the crystal's structure and ground state.", "Its volume ends 8% smaller and its cell's c ends 8% shorter than in the measured structure from which it began. The calculation leaves out thermal and zero-point expansion."]}, "run_times": {"this_property": ["HSE06 single point with band energies (70 atoms, 18 k-points, bands at 8 k-points): 80 s on 32 vCPUs (Intel Xeon).", "r²SCAN single point, 2 runs (70 atoms): 9 s (18 k-points) and 19 s (60 k-points) on 16 vCPUs (AMD EPYC).", "r²SCAN single point with band energies, 2 runs (70 atoms, 18 k-points): 19 s (bands at 42 k-points) and 22 s (bands at 45 k-points) on 16 vCPUs (AMD EPYC).", "r²SCAN+SOC single point with band energies (70 atoms, 18 k-points, with a search for the band edges over many further k-points): 2.0 min on 16 vCPUs (AMD EPYC).", "Together these used 94 vCPU-minutes.", "Of these, the runs added for a study of the band edges with spin–orbit coupling (methods run: r²SCAN, r²SCAN+SOC) used 51 vCPU-minutes.", "A calculation may also rest on runs that weren't added for it."]}}